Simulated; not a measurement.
{"formula": "Ti2NbMo", "space_group": "F-43m", "property": "optical response and colour of a metal", "method": {"name": "r²SCAN", "program": "dft", "known_error": "In our tests on 21 metals, its reflectance near 633 nm missed the measured one by 4 percentage points in the median, but by 19 to 28 in copper, TiN and AuAl₂, and in an earlier test by 38 in VN."}, "notes": ["The spectrum is that of independent particles, without local fields or spin–orbit coupling. The free electrons' damping isn't calculated, but taken as 0.1 eV. The transitions between bands are smeared by 0.1 eV, and their lifetimes, which would smooth peaks and dips, are left out.", "A reflectance is a flat surface's at normal incidence, and the colour is that of its mirror reflection in daylight. They and ε are means over polarisations. The film is free-standing and has that mean ε, and the sunlight is AM1.5G. The sphere is far smaller than the wavelength, and a value for a range is a mean over photon energy.", "These are the figures of the magnetic order that is given, and can change much with that order. The plasma energy and colour can be far off if the moments are false.", "The lowest plasmon is taken as the first energy at which ε₁ rises through zero with an ε₂ under 2, or under 5 if that zero is sharp. The strongest peak of energy loss can lie far higher. Over 8 eV ε₁ often grazes zero, so the plasmon can be many eV wide, and another zero could have counted. Its energy hasn't been tested against measurement.", "The remaining notes are on the crystal's structure and ground state.", "r²SCAN can give a metal moments that are too large, or that the real one lacks, and can choose the wrong order."], "structure": {"cell": {"a": 6.462}, "sites": [["Ti", "4a", 0, 0, 0], ["Ti", "4c", 0.25, 0.25, 0.25], ["Nb", "4b", 0.5, 0.5, 0.5], ["Mo", "4d", 0.75, 0.75, 0.75]], "relaxed_in": "r²SCAN", "starting_structure": "a calculated one from the Open Quantum Materials Database"}, "values": {"unscreened_plasma_energy_of_free_electrons_eV": 6.14, "lowest_plasmon_eV": 10.15, "interband_onset_eV": null, "reflectance_percent": {"450 nm": 50, "550 nm": 54, "633 nm": 57, "650 nm": 57}, "permittivity_at_633_nm": {"ε1": -1.7, "ε2": 22}, "interband_ε2": {"0.5 eV": 45, "0.75 eV": 41, "1 eV": 30, "1.25 eV": 27, "1.5 eV": 24, "2 eV": 21, "3 eV": 18, "5 eV": 12}, "plasmonic_quality_−ε1/ε2_at_633_nm": 0.08, "colour_CIELAB": {"L*": 79, "a*": 1, "b*": 4, "C*": 4}, "sunlight_absorbed_by_an_opaque_piece_percent": 38, "daylight_through_a_10_nm_film_percent": 22, "absorption_of_a_small_sphere_in_water_um2_per_um3": {"400 to 700 nm": 13, "700 to 1350 nm": 5.0}, "mean_interband_ε2_from_800_to_2500_nm": 33}, "ground_state": {"method": "r²SCAN", "program": "dft", "energy_above_hull_meV_per_atom": 33, "magnetic_order": "ferromagnetic"}, "notes_on_the_results": {"notes": ["The mean ε₁ first rises through zero at 2.39 eV, but with an ε₂ of 19 that is too damped to count as a plasmon. The lowest zero that is sharp, or has little loss, is the plasmon at 10.15 eV.", "Up to 8 eV, the mean ε₂ of the transitions between bands has local peaks of 26 at 4.0 eV and 4.2 at 7.4 eV. It is already over 1 at 0.3 eV, the lowest energy that is looked at, so no onset is given. A clear window, in which it stays under 1 just above the plasmon, is looked for only where the plasmon lies under 5 eV.", "Between 0.5 and 5 eV, a small sphere of it in water absorbs with its most prominent peak at 3.40 eV, where its cross-section for each volume is 19 μm² per μm³ and ε is 2.9 + 17i. By 5 eV that cross-section has risen further, to 32. The sphere's plasmon needs ε₁ near −3.5 and a small ε₂."]}, "run_times": {"this_property": ["r²SCAN single point with independent-particle optics (4 atoms, 15×15×15 k-mesh, 69 bands, k·p interpolation between the k-points, spin-polarised): 1.9 min on 4 vCPUs (Intel Xeon)."]}}